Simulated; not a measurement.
{"property": "core-level binding energies and their shifts (XPS)", "surface": "bare AlN(10-10)", "species": "F2 (fluorine), after a reaction on the surface. It is split into 2 × F (bonded to the surface's Al). Within the adsorbate 1 F–F bond opened. Within the slab 2 Al–N bonds opened and 1 N–N and 2 Al–N bonds formed.", "series": ["Core levels of the products of the adsorption of fluorinating gases on bare AlN(10-10), changing the gas", "Core levels of the products of the adsorption of F2 on the bare nonpolar faces of hexagonal semiconductors, changing the compound"], "slab": "The slab was cut from the bulk crystal, with 4 bilayers and a bare, relaxed back. The lowest 2 are held. Here its cell has 48 Al, 48 N and 2 F in all, on 0.93 nm², which makes 1.08 of the added species per nm².", "definition": "A binding energy is the energy that takes one electron out of that atom's core shell, with the other electrons relaxed and the nuclei held, as in the main line of an X-ray photoelectron spectrum (XPS). It counts from the clean face's vacuum level, with the substrate's own lines held where they are on the clean face, as spectra are aligned in practice. A measured spectrum counts from the sample's Fermi level, and so lies several eV lower, so it's the distances between the lines here, the substrate's included, that compare with one. A shift is this line less the other, so that a positive one is a higher binding energy. Its initial-state part is the change in the depth of the shell's Kohn–Sham level without a hole, and its final-state part is the rest, which is negative where the hole is better screened. Satellites, multiplets and vibrations are left out.", "method": "Plane-wave PAW DFT in VASP 6.6.1, in r²SCAN, HSE06 and PBEsol, all on that one structure, with a cutoff of 450 eV, real-space projectors, Gaussian smearing of 0.05 eV, the Γ point, and the Coulomb kernel cut off across the vacuum. The PAW files are Al_GW, N_GW and F. Each energy is the difference of two self-consistent total energies, with and without the hole (ΔSCF). The hole is spherical and has no spin, and the rest of the core is frozen. The runs have no spin. The electron leaves the slab. Our own classical correction turns the thin slab, with a hole in every cell, into a thick solid with one hole. It treats the hole as a charge in a layered dielectric (after Komsa and Pasquarello, Phys. Rev. Lett. 110, 095505, 2013), whose permittivity is the slab's own answer to a field in r²SCAN. With a hole the bands' fillings are held, with few or no empty bands, so VASP's warnings of too few bands and of their order are expected. The energy is minimised until a step gains under 3 meV, or for at most 16 steps (twice, if those still gain over 30), in PBEsol from the ground state's orbitals, and then in each other functional from the last one's. That aims at the state which grows out of the ground state, though where the hole pulls an empty level down, electrons can drift into it. Charges are Bader's, from critic2, and count the hole's own. They're only a rough guide to a shift, since a hole makes its atom's basin swell, and the border between two atoms of one element moves easily. So a species' gain of Bader electrons overstates what the hole draws from the slab, most of all where its atom is bonded to the surface. A bond here is a distance within about 0.4 Å of the sum of two covalent radii.", "scale": "The calculation gives only differences, so each functional is made to match one measured line of each element, which no shift depends on: F 1s at 694.31 eV in HF gas (as given by Beach, 1985); Al 2p3/2 at 72.7 eV from the Fermi level in aluminium (as given by Preobrajenski et al., 2021), with HSE06 made to match r²SCAN on AlCl3 gas instead; N 1s at 405.52 eV in NH3 gas (as given by Jana and Herbert, 2023). ", "known_errors": "Our lab check was on OH, water and small molecules on oxides, half of them on TiO₂. r²SCAN missed 14 measured shifts between two lines of one element in one sample by 0.30 eV on average, or 11% of their mean size (HSE06 by 0.31 eV and PBEsol by 0.29 eV), and by 1.1 at most, and had the right sign in 14 of the 14 of 0.2 eV or more. It missed 4 distances between lines of unlike elements by 0.34 eV on average, or 0.16% (HSE06 by 0.26 eV and PBEsol by 0.53 eV), and by 0.5 at most. That met our own marks. It had no case like this one, with such a species on this sort of substrate, so these values' errors may be larger. The scale of Al is set in a metallic crystal, and carries over to other materials less well. On such scales r²SCAN's binding energies of gases were off from measurements by -0.1 to +0.1 eV for Sn, -1.2 to -0.3 eV for Ti, -1.1 to -0.3 eV for Cr, +0.3 to +0.4 eV for Fe and +0.2 to +0.9 eV for Co (at most 0.3%), and no other element was tested. A distance between such a line and another element's has that error too, and shifts between like compounds should be surer. On the molecules by which we chose the PAW files, r²SCAN's shifts differed on average from those of all-electron PySCF, whose whole core relaxes, by 0.03 eV for F (3%; 8 molecules; 0.01 eV in the final-state part alone), 0.15 eV for Al (6%; 6 molecules; 0.09 eV in the final-state part alone) and 0.04 eV for N (1%; 8 molecules; 0.02 eV in the final-state part alone). In tests on a few insulators and semiconductors, a line moved by 0.03 eV on average and 0.16 at most with the holes twice as far apart, at the same coverage (21 holes, in PBEsol); by 0.03 eV on average and 0.10 at most with a thicker slab (9 holes, in PBEsol); by 0.01 eV on average and 0.08 at most with a finer k-mesh (15 holes, in PBEsol); by 0.03 eV on average and 0.13 at most with a cutoff of 600 eV and exact projectors (9 holes, in r²SCAN). Between our thin slabs of one compound, the distance of the substrate's own lines from each other varies by up to about 0.4 eV (0.7 in SrTiO₃). No shift of a surface species from a free molecule was checked against measurements, and such a one also has the error of the face's vacuum level. The lines are for this coverage, and include the field of the species in the other cells. In three PBEsol tests outside metals, a quarter of the coverage moved a line by 0.14 to 0.37 eV, or 14 to 27% of the species' change to the vacuum level. A line also depends on its structure: bonds 0.02 Å shorter moved one molecule's Hf 4f by 0.22 eV.", "not_calculated": "The lines of 1 further sort of atom in or beside the species.", "substrate": {"about": "Its own lines are of a hole on one atom near the clean slab's middle, which is only 4 Å under its outermost atoms, moved by their initial-state shifts to the mean of that element's atoms there.", "binding_energy_eV": {"Al 2p3/2": {"r²SCAN": 77.53, "HSE06": 77.4, "PBEsol": 77.48}, "N 1s": {"r²SCAN": 401.11, "HSE06": 401.12, "PBEsol": 401.35}}, "electronic_permittivity_in_the_slab's_middle_in_r²SCAN": 4.3, "change_of_the_vacuum_level_from_the_clean_face's_in_r²SCAN_eV": 0.79}, "lines": [{"line": "F 1s", "atom": "F1", "which_is": "F, bonded to 2 Al of the surface", "atoms_like_it_with_itself": 1, "bond_lengths_ang": {"surface Al": [1.79, 1.8]}, "height_over_the_clean_face's_outermost_heavy_atom_ang": -0.2, "binding_energy_eV": {"r²SCAN": 691.71, "HSE06": 691.53, "PBEsol": 691.62}, "shifts": [{"from": "free F2's F bonded to F", "eV": {"r²SCAN": -5.04, "HSE06": -5.2, "PBEsol": -5.22}, "initial-state_part_in_r²SCAN_eV": -2.54, "final-state_part_in_r²SCAN_eV": -2.5}], "in_r²SCAN": {"bader_charge_without_and_with_the_hole_e": [-0.91, -0.09], "species'_gain_of_bader_electrons_with_the_hole": 0.16, "correction_for_the_hole's_images_already_included_eV": 3.19}}, {"line": "F 1s", "atom": "F2", "which_is": "F, bonded to Al of the surface", "atoms_like_it_with_itself": 1, "bond_lengths_ang": {"surface Al": [1.67]}, "height_over_the_clean_face's_outermost_heavy_atom_ang": 1.6, "binding_energy_eV": {"r²SCAN": 689.23, "HSE06": 689.1, "PBEsol": 689.25}, "shifts": [{"from": "free F2's F bonded to F", "eV": {"r²SCAN": -7.52, "HSE06": -7.63, "PBEsol": -7.59}, "initial-state_part_in_r²SCAN_eV": -5.35, "final-state_part_in_r²SCAN_eV": -2.17}], "in_r²SCAN": {"bader_charge_without_and_with_the_hole_e": [-0.87, -0.01], "species'_gain_of_bader_electrons_with_the_hole": 0.15, "correction_for_the_hole's_images_already_included_eV": 3.54}}, {"line": "Al 2p3/2", "atom": "Al3", "which_is": "surface Al bonded to 3 N, and to F of the species", "atoms_like_it_with_itself": 3, "bond_lengths_ang": {"N": [1.78, 1.87, 1.89], "species F": [1.8]}, "height_over_the_clean_face's_outermost_heavy_atom_ang": -0.8, "binding_energy_eV": {"r²SCAN": 78.17, "HSE06": 78.07, "PBEsol": 78.1}, "shifts": [{"from": "the substrate's own line", "eV": {"r²SCAN": 0.63, "HSE06": 0.66, "PBEsol": 0.62}, "initial-state_part_in_r²SCAN_eV": 0.29, "final-state_part_in_r²SCAN_eV": 0.34}], "in_r²SCAN": {"bader_charge_without_and_with_the_hole_e": [2.43, 2.77], "range_of_the_like_atoms'_initial-state_shifts_from_this_one_eV": [-0.05, 0.15], "correction_for_the_hole's_images_already_included_eV": 3.13}}, {"line": "N 1s", "atom": "N4", "which_is": "surface N bonded to N and 4 Al", "atoms_like_it_with_itself": 1, "bond_lengths_ang": {"N": [1.74], "Al": [1.88, 1.9, 1.95, 1.97]}, "height_over_the_clean_face's_outermost_heavy_atom_ang": -0.9, "binding_energy_eV": {"r²SCAN": 401.99, "HSE06": 401.98, "PBEsol": 402.3}, "shifts": [{"from": "the substrate's own line", "eV": {"r²SCAN": 0.88, "HSE06": 0.86, "PBEsol": 0.95}, "initial-state_part_in_r²SCAN_eV": 0.8, "final-state_part_in_r²SCAN_eV": 0.08}], "in_r²SCAN": {"bader_charge_without_and_with_the_hole_e": [-1.86, -1.45], "correction_for_the_hole's_images_already_included_eV": 3.2}}, {"line": "Al 2p3/2", "atom": "Al5", "which_is": "surface Al bonded to 4 N", "atoms_like_it_with_itself": 1, "bond_lengths_ang": {"N": [1.8, 1.8, 1.91, 1.97]}, "height_over_the_clean_face's_outermost_heavy_atom_ang": 0.0, "binding_energy_eV": {"r²SCAN": 77.83, "HSE06": 77.75, "PBEsol": 77.79}, "shifts": [{"from": "the substrate's own line", "eV": {"r²SCAN": 0.3, "HSE06": 0.35, "PBEsol": 0.31}, "initial-state_part_in_r²SCAN_eV": 0.07, "final-state_part_in_r²SCAN_eV": 0.23}], "in_r²SCAN": {"bader_charge_without_and_with_the_hole_e": [2.39, 2.65], "correction_for_the_hole's_images_already_included_eV": 3.2}}, {"line": "Al 2p3/2", "atom": "Al6", "which_is": "surface Al bonded to 4 N", "atoms_like_it_with_itself": 1, "bond_lengths_ang": {"N": [1.76, 1.85, 1.88, 1.95]}, "height_over_the_clean_face's_outermost_heavy_atom_ang": 0.1, "binding_energy_eV": {"r²SCAN": 78.34, "HSE06": 78.28, "PBEsol": 78.26}, "shifts": [{"from": "the substrate's own line", "eV": {"r²SCAN": 0.81, "HSE06": 0.88, "PBEsol": 0.78}, "initial-state_part_in_r²SCAN_eV": 0.59, "final-state_part_in_r²SCAN_eV": 0.22}], "in_r²SCAN": {"bader_charge_without_and_with_the_hole_e": [2.38, 2.63], "correction_for_the_hole's_images_already_included_eV": 3.2}}, {"line": "N 1s", "atom": "N7", "which_is": "surface N bonded to 4 Al", "atoms_like_it_with_itself": 1, "bond_lengths_ang": {"Al": [1.87, 1.87, 1.88, 1.89]}, "height_over_the_clean_face's_outermost_heavy_atom_ang": -0.1, "binding_energy_eV": {"r²SCAN": 401.02, "HSE06": 401.05, "PBEsol": 401.28}, "shifts": [{"from": "the substrate's own line", "eV": {"r²SCAN": -0.08, "HSE06": -0.07, "PBEsol": -0.07}, "initial-state_part_in_r²SCAN_eV": -0.36, "final-state_part_in_r²SCAN_eV": 0.28}], "in_r²SCAN": {"bader_charge_without_and_with_the_hole_e": [-2.39, -1.75], "correction_for_the_hole's_images_already_included_eV": 3.22}}], "agreement_of_the_functionals": {"shifts_whose_sign_they_agree_on": 6, "shifts_whose_sign_they_disagree_on": 0, "other_shifts_within_0.1_eV_of_zero_in_one_or_more": 1, "their_mean_span": "0.08 eV, or 4% of the shifts' mean size"}, "clean_face's_top_atoms'_binding_energies_in_r²SCAN_eV": ["N bonded to 3 Al, 0.0 Å deep: 400.17", "Al bonded to 3 N, 0.2 Å deep: 78.31", "Al bonded to 4 N, 0.8 Å deep: 77.14", "N bonded to 4 Al, 0.8 Å deep: 401.69"], "structure": {"about": "In Å, with z along the outward normal. The atoms with lines are numbered, and the rest of the species and the slab's nearest atoms follow.", "cell_ang": [[10.556, 0.0, 0.0], [-4.685, 8.773, 0.0], [0.0, 0.0, 21.0]], "atoms": ["F1 0.00 0.00 0.00", "F2 -1.14 2.20 1.84", "Al3 -1.65 -0.35 -0.65", "N4 -4.79 5.53 -0.73", "Al5 -1.82 -3.11 0.24", "Al6 1.46 -2.77 0.34", "N7 -2.33 4.37 0.10", "Al -1.45 2.72 0.28", "N -0.19 -2.88 0.96", "N -2.69 -1.55 0.15", "Al 1.19 1.17 -0.65", "N 2.64 -1.69 -0.60", "Al -1.03 5.44 -0.70", "N -2.42 1.35 -0.65", "Al -5.09 6.24 -2.45", "N -1.28 -0.87 -2.44", "Al -3.97 3.82 -0.67", "N -2.81 -4.54 -0.55", "N 1.43 0.56 -2.43", "N 0.23 2.78 -0.64", "Al -4.31 -1.86 -0.60", "Al -4.12 1.09 0.02", "N -3.63 3.46 -2.50", "N -6.17 4.97 -3.33", "Al -2.73 1.82 -2.48", "N -0.89 4.95 -2.51", "N 2.77 1.27 0.20", "Al -2.94 -1.12 -3.32", "N -3.45 6.41 -3.34", "N -4.98 2.61 0.20", "Al -7.80 4.75 -2.43"]}, "run_times": ["the ground state of a slab in VASP, in PBEsol and then r²SCAN and then HSE06, with its answer to a field (98 atoms): 613 s on 16 vCPUs (AMD EPYC).", "a core hole of a slab in VASP, in PBEsol and then r²SCAN and then HSE06, 7 runs (98 atoms): 211 to 357 s each on 16 vCPUs (AMD EPYC)."]}